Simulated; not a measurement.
{"formula": "Ir3InB", "space_group": "R-3m", "property": "relaxed structure and formation energy", "method": {"name": "r²SCAN", "program": "our DFT code", "known_error": "On alloys and other crystals with few anions or none in our tests, it missed measured formation enthalpies by 0.05 eV per atom and volumes by 1.5% on average. Its competing phases and elements may have used any of our builds. Put on one zero, their energies agreed within 0.13 meV per atom in nine of ten, but about one magnetic run in fifty ended in another state."}, "notes": ["A learned potential took the relaxation's first steps, and DFT finished it. No distortion of lower symmetry was looked for, except any that an order of spins or orbitals brings, so the crystal may be unstable against one.", "The values with spin–orbit coupling rest on a further run, with no atom moved. All the others leave it out. In our tests on six compounds, our DFT code and VASP differed by 0.01 eV per atom on average in the coupling's effect on the formation energy.", "The hull is built from a list of measured and predicted phases of these elements, in the same method. Most of those were relaxed by a learned potential and then loosely by DFT, which in a few left the potential's cell as it was.", "In our tests the cohesive energies of 22 transition metals missed by 0.4 eV per atom on average, and a compound carries its elements' errors in proportion.", "The states at the Fermi level are averaged over about 0.1 eV.", "Our list of phases has no other structure of this formula, so none was compared."], "values": {"formation_energy_eV_per_atom": -0.204, "energy_above_hull_meV_per_atom": 31, "cohesive_energy_eV_per_atom": 6.2, "band_gap_eV": 0.0, "states_at_fermi_level_per_eV_per_atom": 0.53, "unenhanced_sommerfeld_coefficient_mJ_per_K2_per_mol_of_atoms": 1.26, "density_g_per_cm3": 16.15, "volume_Å3_per_atom": 14.44, "magnetic_order": "none", "formation_energy_with_spin_orbit_eV_per_atom": -0.186, "band_gap_with_spin_orbit_eV": 0.0, "states_at_fermi_level_with_spin_orbit_per_eV_per_atom": 0.59, "dimensions_of_bonding": 3, "is_polar": false, "nearest_neighbours_Å": {"Ir–B": 2.14, "Ir–In": 2.8}, "neighbours": {"Ir": "2 B at 2.14 and 2.15 Å (98° apart), 7 Ir at 2.73 to 2.94 Å and 3 In (1 at 2.80 and 2 at 2.82 Å)", "In": "9 Ir (3 at 2.80 and 6 at 2.82 Å) and 1 In at 3.26 Å", "B": "6 Ir (3 at 2.14 and 3 at 2.15 Å) [BIr₆ trigonal prism]"}, "lowest_mixture_of_other_formulas": [{"formula": "Ir9In5B4", "space_group": "P-62m", "share_of_atoms": 0.72, "formation_energy_eV_per_atom": -0.293, "structure_is_from": "the Materials Project"}, {"formula": "Ir", "share_of_atoms": 0.16}, {"formula": "Ir2B", "space_group": "P2_1/m", "share_of_atoms": 0.12, "formation_energy_eV_per_atom": -0.202, "structure_is_from": "our own calculations"}], "energy_above_that_mixture_meV_per_atom": 31}, "structure": {"cell": {"a": 5.616, "c": 15.859}, "sites": [["Ir", "18h", 0.1619, 0.8381, 0.4216], ["In", "6c", 0, 0, 0.1028], ["B", "6c", 0, 0, 0.3294]], "relaxed_in": "r²SCAN", "before_relaxation": {"source": "a calculated one from the Alexandria database", "space_group": "R-3m", "cell": {"a": 5.669, "c": 15.939}, "sites": [["Ir", "18h", 0.1618, 0.8382, 0.4218], ["In", "6c", 0, 0, 0.1019], ["B", "6c", 0, 0, 0.3294]]}}, "notes_on_the_results": {"notes": ["The formation energy is relative to fcc Ir, tetragonal In and α-rhombohedral B.", "No lower state came from starting with parallel spins."]}, "run_times": {"relaxation_and_ground_state": ["The learned potential PET-MAD, first guess at the structure, which DFT may not use (10 atoms): 10 s on 4 vCPUs (AMD EPYC).", "Our DFT code, r²SCAN single point, 5 runs (10 atoms): from 6 s (245 k-points, light settings) to 56 s (9×9×9 k-mesh) on 4 vCPUs, summing to 2.2 min.", "Our DFT code, r²SCAN relaxation (10 atoms, 320 k-points, 6 steps): 8 s on 16 vCPUs (AMD EPYC).", "Our DFT code, r²SCAN single point with band energies (10 atoms, 7×7×7 k-mesh, bands at 189 k-points): 10 s on 16 vCPUs (AMD EPYC).", "Our DFT code, r²SCAN single point with density of states (10 atoms, 5×5×5 k-mesh, 10×10×10 k-mesh for the density of states): 52 s on 4 vCPUs (Intel Xeon).", "Our DFT code, r²SCAN+SOC single point with density of states (10 atoms, 5×5×5 k-mesh, 10×10×10 k-mesh for the density of states): 17 s on 16 vCPUs (AMD EPYC).", "Together these used 22 vCPU-minutes."]}}